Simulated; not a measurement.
{"formula": "Ba6Te3Se2S", "space_group": "C2/m", "property": "large polarons", "method": {"name": "r²SCAN+rVV10, by Fröhlich's model and Feynman's solution of it, from the band masses, the Born charges and the vibrations at Γ, with the response to a field in r²SCAN", "program": "dft", "known_error": "In our tests on six simple semiconductors and halides, the electrons' coupling lay within 20% of the value that follows from measurements in five (listed by Devreese, arXiv:cond-mat/0004497) and was half of it in CuCl (whose measured phonon we took from memory), and holes, edges of d or f bands and compounds of Pb, Bi or Po weren't tested."}, "notes": ["Spin–orbit coupling is left out. Where an edge is made of the levels of Te or Se, other than s levels, it can change that carrier's mass severalfold, and the other values change with the mass.", "Masses are in electron masses, at the polar phonons' energy from each band edge, and α is the Fröhlich coupling. The model leaves out short-range forces, which can trap a carrier whatever its α.", "Here k is in the reciprocal vectors of the cell that is given.", "The remaining notes are on the crystal's structure and ground state.", "The gap in r²SCAN+rVV10 is typically 20 to 30% too narrow, by our tests.", "With spin–orbit coupling a gap in r²SCAN+rVV10 is usually too narrow, so it needn't be nearer the real one than the gap without."], "caution": "Some of these results are doubtful; see the notes after them.", "structure": {"cell": {"a": 20.895, "b": 4.782, "c": 9.597, "beta": 103.52}, "sites": [["Ba", "4i", 0.1607, 0, 0.5899], ["Ba", "4i", 0.1699, 0, 0.0751], ["Ba", "4i", 0.4974, 0, 0.2642], ["Te", "2a", 0, 0, 0], ["Te", "4i", 0.3324, 0, 0.6659], ["Se", "4i", 0.334, 0, 0.1678], ["S", "2c", 0, 0, 0.5]], "relaxed_in": "r²SCAN+rVV10", "starting_structure": "a calculated one from the Alexandria database"}, "values": {"electron_frohlich_coupling": null, "electron_polaron_binding_meV": null, "electron_polaron_mass_m_e": null, "hole_frohlich_coupling": 2.34, "hole_polaron_binding_meV": 51, "hole_polaron_mass_m_e": 1.1, "mean_longitudinal_polar_phonon_meV": 21}, "ground_state": {"method": "r²SCAN+rVV10", "program": "dft", "energy_above_hull_meV_per_atom": 21, "magnetic_order": "none"}, "notes_on_the_results": {"notes": ["ε∞ is 5.09 and ε₀ is 11.9, and 1/ε∞ − 1/ε₀, as a mean over directions, is 0.113. The longitudinal polar modes that screen most lie between 17 and 24 meV.", "Electrons, at the zone-boundary point k = (1, 0, 0): the conductivity mass is 0.40, and α uses ⟨√m⟩² = 0.44. Summed over the polar modes, α is 1.91, and with a mean phonon of 21 meV the length √(ħ/2mω) is 20.3 Å. The polaron is bound by 41.0 meV, and its mass is 0.60. With the band's anisotropy, the coupling is taken to add to the polaron's mass as α = 2.15 would in a round band. By direction and band, the masses run from about 0.29 to 1.2 or more, so one mass stands for them only roughly. None of these numbers for the electrons counts as a value, since in r²SCAN+rVV10 another valley at the zone-boundary point k = (0.5, 0.5, 0), or a flat stretch of the band, lies within 0.05 eV of their edge, and the model leaves that out.", "Holes, at Γ: the conductivity mass is 0.67, and α uses ⟨√m⟩² = 0.66, over 2 bands. Summed over the polar modes, α is 2.34, and with a mean phonon of 21 meV the length √(ħ/2mω) is 16.6 Å. The polaron is bound by 50.6 meV, and its mass is 1.1. The bands' mixing, which is left out, would make the polaron heavier. By direction and band, the masses run from about 0.26 to 1.5 or more, so one mass stands for them only roughly."]}, "run_times": {"this_property": ["r²SCAN+rVV10 finite-difference Γ-point phonons with their ground state (12 atoms, 36 k-points): 3.4 min on 16 vCPUs (Intel Xeon).", "r²SCAN DFPT permittivity and Born charges with their ground state (12 atoms, 36 k-points, further k-points of its own for the field's response): 89 s on 16 vCPUs (AMD EPYC).", "r²SCAN+rVV10 single point with band energies, 4 runs (12 atoms, 24 k-points): from 10 s (bands at 22 k-points) to 24 s (bands at 105 k-points) on 16 vCPUs (Intel Xeon), summing to 73 s.", "Together these used 98 vCPU-minutes."]}}